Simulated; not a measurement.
{"formula": "Co2MoAl", "space_group": "P4/mmm", "property": "relaxed structure and formation energy", "method": {"name": "r²SCAN", "program": "dft", "known_error": "On magnetic metals in our tests, it missed measured formation enthalpies by 0.08 eV per atom and volumes by 2% on average. Its competing phases and elements may have used any of our builds. Put on one zero, their energies agreed within 0.13 meV per atom in nine of ten, but about one magnetic run in fifty ended in another state."}, "notes": ["A learned potential took the relaxation's first steps, and DFT finished it. No distortion of lower symmetry was looked for, except any that an order of spins or orbitals brings, so the crystal may be unstable against one.", "The hull is built from a list of measured and predicted phases of these elements, in the same method. Most of those were relaxed by a learned potential and then loosely by DFT, which in a few left the potential's cell as it was.", "In our tests the cohesive energies of 22 transition metals missed by 0.4 eV per atom on average, and a compound carries its elements' errors in proportion.", "The states at the Fermi level are averaged over about 0.1 eV.", "Our list of phases has no other structure of this formula, so none was compared.", "r²SCAN puts the magnetic metals Cr, Fe and Co too low in energy beside many of their compounds, so one that has been made can seem unstable, most of all where that element is among its competing phases. In our tests, the formation energies of CoSb, Co₂P, Zr₂Co, HfCo₂, FeGe, FeSi and Cr₃Si lay about 0.1 to 0.2 eV per atom above measured ones, but those of Pt's alloys with Cr or Fe (CrPt₃, FePt, FePt₃ and Fe₃Pt) lay about as far below.", "r²SCAN can give a metal moments that are too large, or that the real one lacks, and can choose the wrong order."], "values": {"formation_energy_eV_per_atom": -0.21, "energy_above_hull_meV_per_atom": 59, "cohesive_energy_eV_per_atom": 4.88, "band_gap_eV": 0.0, "states_at_fermi_level_per_eV_per_atom": 0.32, "unenhanced_sommerfeld_coefficient_mJ_per_K2_per_mol_of_atoms": 0.76, "density_g_per_cm3": 8.09, "volume_Å3_per_atom": 12.36, "magnetic_order": "antiferromagnetic", "kind_of_order_is_decided_in_this_method": true, "net_moment_μB_per_formula_unit": 0.0, "dimensions_of_bonding": 3, "is_polar": false, "nearest_neighbours_Å": {"Co–Al": 2.47, "Co–Mo": 2.61}, "neighbours": {"Co": "4 Al at 2.47 Å, 4 Mo at 2.61 Å and 4 Co at 2.75 Å", "Mo": "8 Co at 2.61 Å and 4 Mo at 2.75 Å [cuboctahedron]", "Al": "8 Co at 2.47 Å and 4 Al at 2.75 Å [distorted cuboctahedron]"}, "shortest_distances_of_other_pairs_Å": {"Mo–Al": 3.26}, "lowest_mixture_of_other_formulas": [{"formula": "CoAl", "space_group": "Pm-3m", "share_of_atoms": 0.5, "formation_energy_eV_per_atom": -0.537, "structure_is_from": "the Materials Project"}, {"formula": "Co", "share_of_atoms": 0.25}, {"formula": "Mo", "share_of_atoms": 0.25}], "energy_above_that_mixture_meV_per_atom": 59}, "structure": {"cell": {"a": 2.754, "c": 6.518}, "sites": [["Co", "2g", 0, 0, 0.2665], ["Mo", "1c", 0.5, 0.5, 0], ["Al", "1d", 0.5, 0.5, 0.5]], "relaxed_in": "r²SCAN", "before_relaxation": {"source": "a calculated one from the Alexandria database", "space_group": "P4/mmm", "cell": {"a": 2.727, "c": 6.613}, "sites": [["Co", "2g", 0, 0, 0.2676], ["Mo", "1c", 0.5, 0.5, 0], ["Al", "1d", 0.5, 0.5, 0.5]]}}, "notes_on_the_results": {"notes": ["The formation energy is relative to ferromagnetic fcc Co (lower in r²SCAN than its usual form), bcc Mo and fcc Al."]}, "run_times": {"relaxation_and_ground_state": ["The learned potential PET-OMat, first guess at the structure, which DFT may not use (4 atoms): 9 s on 4 vCPUs (AMD EPYC).", "r²SCAN single point, 29 runs: from 6 s (4 atoms, 968 k-points, light settings) to 43 s (8 atoms, 500 k-points, spin-polarised, light settings) on 4 vCPUs, summing to 8.0 min.", "r²SCAN single point (8 atoms, 936 k-points, spin-polarised): 12 s on 16 vCPUs (AMD EPYC).", "r²SCAN relaxation, 3 runs (4 atoms): from 13 s (768 k-points, 6 steps) to 26 s (726 k-points, spin-polarised, 8 steps) on 4 vCPUs, summing to 62 s.", "r²SCAN relaxation, 6 runs: from 10 s (4 atoms, 4,046 k-points, 5 steps) to 28 s (8 atoms, 936 k-points, spin-polarised, 6 steps) on 16 vCPUs (AMD EPYC), summing to 1.7 min.", "r²SCAN single point with band energies (8 atoms, 972 k-points, bands at 210 k-points, spin-polarised): 13 s on 16 vCPUs (AMD EPYC).", "Together these used 70 vCPU-minutes."]}}